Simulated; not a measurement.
{"material": "amorphous As₃₀Ge₁₁Te₅₉", "nominal_atomic_percent": {"As": 30.0, "Ge": 11.0, "Te": 59.0}, "how_its_cells_were_made": "A learned potential (a NEP) cooled 6 melts of about 100 atoms (starting temperature 1200 K) at 0.7 K/ps, under 0.3 GPa, and another, PET-MAD, annealed them. VASP, in r²SCAN+rVV10 without spin, then relaxed each glass's atoms and volume at 0 K. The melts were cooled under a load, which was chosen to bring six trial glasses near their measured densities. So fast a quench leaves more disorder than a real glass has, and the composition may really crystallise or unmix.", "cell": "Number 2 of 6. One cell's values scatter about the glass's.", "atoms_in_the_cell": {"As": 30, "Ge": 11, "Te": 59}, "structure": {"method": "A learned potential's quench, last relaxed in r²SCAN+rVV10 by our DFT code.", "cubic_cell_side_angstrom": 14.792, "positions_angstrom": {"As": [[1.84, 5.28, 11.34], [0.74, 7.44, 14.32], [5.91, 2.64, 1.22], [12.07, 11.78, 14.28], [3.07, 12.73, 8.56], [3.9, 12.65, 6.18], [11.84, 10.68, 8.25], [10.63, 14.34, 9.02], [3.23, 0.25, 11.83], [11.82, 6.16, 4.95], [6.5, 3.33, 4.75], [7.9, 12.34, 6.19], [9.02, 12.05, 11.75], [8.49, 11.91, 8.59], [5.15, 2.18, 6.45], [0.02, 1.88, 14.1], [2.34, 2.09, 13.31], [2.92, 2.87, 3.47], [11.31, 5.05, 7.11], [7.61, 4.14, 12.58], [5.64, 10.37, 7.3], [10.31, 12.67, 5.61], [12.56, 10.15, 10.58], [4.75, 4.33, 2.62], [1.1, 8.23, 3.31], [2.18, 14.32, 5.42], [10.7, 13.83, 11.46], [7.34, 1.71, 3.04], [4.07, 7.4, 11.8], [0.07, 14.21, 14.4]], "Ge": [[9.58, 11.89, 14.16], [13.99, 5.0, 4.67], [14.4, 7.03, 1.7], [12.55, 12.26, 11.87], [10.67, 5.91, 1.43], [4.64, 14.36, 13.77], [13.63, 12.31, 7.69], [7.72, 4.03, 0.27], [8.53, 10.3, 2.86], [4.02, 0.98, 4.63], [6.43, 9.09, 5.31]], "Te": [[10.54, 5.8, 10.78], [2.54, 12.19, 2.61], [5.01, 3.88, 12.68], [13.29, 7.21, 12.9], [3.02, 5.43, 9.01], [0.2, 13.21, 11.93], [13.38, 8.77, 7.19], [5.61, 6.37, 9.91], [0.76, 10.08, 14.0], [8.07, 6.29, 1.55], [2.19, 0.34, 7.95], [7.12, 0.35, 13.43], [10.13, 7.04, 8.35], [1.0, 2.88, 10.41], [10.41, 2.16, 9.65], [8.0, 6.72, 12.17], [5.67, 11.21, 11.85], [1.07, 6.66, 5.43], [14.42, 4.46, 2.16], [13.23, 14.72, 8.6], [5.05, 6.9, 5.68], [5.75, 7.85, 13.68], [8.4, 13.81, 0.74], [10.24, 0.52, 5.49], [13.52, 2.39, 11.88], [7.41, 0.03, 6.98], [6.64, 13.66, 9.42], [8.83, 9.56, 0.31], [12.01, 8.15, 1.51], [3.04, 3.78, 5.98], [8.0, 3.01, 8.71], [11.42, 4.58, 14.09], [13.94, 2.79, 6.05], [0.14, 7.18, 10.67], [7.38, 9.55, 9.06], [11.7, 0.58, 3.1], [5.94, 10.54, 3.19], [3.26, 7.79, 1.81], [2.79, 10.54, 5.0], [10.32, 12.21, 2.99], [4.83, 1.94, 10.63], [0.14, 11.26, 1.58], [10.84, 4.2, 3.46], [12.89, 9.84, 4.73], [4.51, 11.84, 14.33], [0.96, 11.13, 8.66], [9.89, 2.54, 0.39], [3.48, 9.86, 10.88], [10.17, 9.64, 11.47], [3.08, 0.78, 0.75], [3.68, 8.61, 7.46], [8.72, 3.88, 6.07], [14.37, 0.98, 3.46], [13.73, 12.51, 5.08], [12.28, 14.35, 14.7], [8.99, 8.72, 4.95], [3.23, 5.28, 0.68], [5.85, 14.38, 3.39], [13.64, 4.67, 8.22]]}}, "density": {"method": "The volume that VASP's r²SCAN+rVV10 gave after the learned potential's quench.", "known_error": "It was about 4% under the measured density in 32 chalcogenide glasses and films.", "g_per_cm3": 5.43}, "thermal_conductivity": {"method": "Calculated by the harmonic theory of Allen and Feldman, in r²SCAN+rVV10 without spin, by our plane-wave PAW DFT code. That relaxed the cell's atoms again at its volume, to 0.003 eV/Å, and found its force constants by perturbation theory, at 300 eV and Γ. They were interpolated to 4×4×4 wavevectors. The long-ranged forces of the Born charges are left out in this cell, where the filled and empty levels at that k-point, which may be a defect's, lie within 0.5 eV, and the levels there are smeared by 0.05 eV. A mode's diffusivity sums its couplings to the others by the heat flux, and we gave that sum's delta function a Gaussian's standard deviation of 0.3 meV, which is four spacings of the lower half of the modes. The modes have Bose–Einstein statistics, and the structure is frozen at every temperature. Anharmonicity, the long free paths of sound waves, any electrons' heat and a film's interfaces are left out.", "known_error": "It usually reads low, and it failed its check on changes. For about 35 chalcogenide glasses and films at room temperature, it gave a median of about 0.75 of the measured value, and 0.6 to 1.15 for eight in ten. Most bulk selenides read about 0.7, as did Ge₂Sb₂Te₅, the best-measured film, while one laboratory's films and two Te-rich glasses mostly read high. It followed the changes among bulk Ge–Ga–Se glasses, but among like tellurides it did worse than assuming none. Other temperatures are unchecked, and many such glasses soften or crystallise below 600 K.", "at_300_k_w_per_m_k": 0.124, "along_x_y_and_z_at_300_k_w_per_m_k": [0.122, 0.122, 0.129], "by_temperature_w_per_m_k": {"100 K": 0.118, "150 K": 0.122, "200 K": 0.123, "250 K": 0.124, "300 K": 0.124, "400 K": 0.125, "500 K": 0.125, "600 K": 0.125}}, "run_times": ["r²SCAN+rVV10 relaxation, perturbation theory and Allen–Feldman sums in our DFT code (100 atoms): 2,724 s on 16 vCPUs (AMD EPYC)."]}